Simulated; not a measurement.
{"formula": "CaCu2SiSe4", "space_group": "I-42m", "property": "second-order optical susceptibility", "method": {"name": "r²SCAN perturbation theory to third order, for the electrons at low frequency with the ions held", "program": "The DFT code, with our own scripts for the figures over directions", "known_error": "In our tests on 17 crystals with gaps over 1.5 eV in r²SCAN, a main entry was typically 15% from the one measured with infrared light and at worst 3 times it, in NaNO₂, and small entries were far rougher."}, "notes": ["The response has local fields but no excitons, and keeps r²SCAN's own gap, which is about 1.5 eV on its k-mesh, though a mesh can miss the band edges.", "d is half of χ⁽²⁾, in Voigt's notation with x, y and z along a, b and c. Symmetry, and Kleinman's at low frequency, gives the entries that aren't listed, and all change sign in the inverted crystal.", "A powder's d is Kurtz and Perry's root mean square over orientations, which ignores phase matching. The largest d is a size, without its sign.", "Copper's filled 3d levels lie too high in r²SCAN, which often makes the gap far too narrow, so the electrons' response may be several times too large.", "The remaining notes are on the crystal's structure and ground state.", "r²SCAN puts Cu's and Ag's filled d levels too high, so such a compound's gap is typically 0.6 to 1.1 eV too narrow, and can close."], "values": {"powder_d_pm_per_V": 14.9, "largest_d_with_pump_and_harmonic_polarised_alike_pm_per_V": 20.4, "light_polarised_for_that_d": "at θ = 55° from z and φ = 45° from x", "d_pm_per_V": {"d14": -17.7}, "refractive_indices_for_light_polarised": {"across c": 2.664, "along c": 2.603}, "miller_ratio_pm_per_V": 0.069}, "structure": {"cell": {"a": 6.155, "c": 9.747}, "sites": [["Ca", "2a", 0, 0, 0], ["Cu", "4d", 0, 0.5, 0.25], ["Si", "2b", 0, 0, 0.5], ["Se", "8i", 0.2103, 0.2103, 0.3605]], "relaxed_in": "r²SCAN", "starting_structure": "a calculated one from the Alexandria database"}, "ground_state": {"method": "r²SCAN", "program": "dft", "energy_above_hull_meV_per_atom": 64, "magnetic_order": "none"}, "notes_on_the_results": {"notes": ["Miller's ratio is the powder's d over the cube of the mean linear susceptibility. The run bounds its own numerical error at 0.01 pm/V in an entry of d."]}, "run_times": {"this_property": ["r²SCAN DFPT Raman tensors and χ⁽²⁾ with their ground state (8 atoms, 4×4×4 k-mesh, 7×7×7 k-mesh for the density and further k-points of its own for the field's response): 6.8 min on 16 vCPUs (Intel Xeon)."]}}